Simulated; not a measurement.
{"formula": "Na3AlBi2", "space_group": "Ibam", "property": "relaxed structure and formation energy", "method": {"name": "r²SCAN+rVV10", "program": "our DFT code"}, "notes": ["The values with spin–orbit coupling rest on a further run, with no atom moved. All the others leave it out. In our tests on six compounds, our DFT code and VASP differed by 0.01 eV per atom on average in the coupling's effect on the formation energy.", "The hull is built from a list of measured and predicted phases of these elements, in the same method. Most of those were relaxed by a learned potential and then loosely by DFT, which in a few left the potential's cell as it was.", "Without spin–orbit coupling, which lowers free atoms of Tl, Pb, Bi and Po, the cohesive energy is too high.", "A label such as Na1 counts that element's sites, in the structure's order.", "The formation energy is relative to bcc Na, fcc Al and rhombohedral Bi.", "Our list of phases has no other structure of this formula, so none was compared.", "Its two gaps alone don't show whether spin–orbit coupling has inverted the bands.", "Without spin–orbit coupling, the gap in r²SCAN+rVV10 of a compound of Pb, Bi or Po can be far wider than the real one, as it is in PbTe and Bi₂Te₃.", "With spin–orbit coupling a gap in r²SCAN+rVV10 is usually too narrow, unless the bands are inverted, so it needn't be nearer the real one than the gap without."], "caution": "Some of these results are doubtful; see the notes after them.", "structure": {"cell": {"a": 6.647, "b": 15.221, "c": 6.872}, "sites": [["Na", "4a", 0, 0, 0.25], ["Na", "8j", 0.2649, 0.3256, 0], ["Al", "4b", 0.5, 0, 0.25], ["Bi", "8j", 0.2088, 0.6155, 0]], "relaxed_in": "r²SCAN+rVV10", "before_relaxation": {"source": "a calculated one, made by putting other elements into a structure from the Materials Project or the Crystallography Open Database and relaxing it with the learned potential PET-OMat", "space_group": "Ibam", "cell": {"a": 7.521, "b": 14.969, "c": 6.799}, "sites": [["Na", "4a", 0, 0, 0.25], ["Na", "8j", 0.1992, 0.3226, 0], ["Al", "4b", 0.5, 0, 0.25], ["Bi", "8j", 0.2106, 0.6105, 0]]}}, "values": {"formation_energy_eV_per_atom": -0.372, "energy_above_hull_meV_per_atom": 12, "cohesive_energy_eV_per_atom": 2.41, "band_gap_eV": 0.69, "gap_is_direct": false, "least_direct_gap_eV": 0.71, "density_g_per_cm3": 4.91, "volume_Å3_per_atom": 28.97, "magnetic_order": "none", "formation_energy_with_spin_orbit_eV_per_atom": -0.355, "band_gap_with_spin_orbit_eV": 0.19, "least_direct_gap_with_spin_orbit_eV": 0.24, "dimensions_of_bonding": 3, "is_polar": false, "nearest_neighbours_Å": {"Al–Bi": 2.82, "Na–Bi": 3.13}, "neighbours": {"Na1": "4 Bi at 3.13 Å, 2 Al at 3.32 Å and 6 Na (2 at 3.44 and 4 at 3.53 Å)", "Na2": "5 Bi at 3.20 to 3.61 Å, 6 Na (2 at 3.53, 2 at 4.04 and 2 at 4.14 Å) and 2 Al at 3.62 Å", "Al": "4 Bi at 2.82 Å, 6 Na (2 at 3.32 and 4 at 3.62 Å) and 2 Al at 3.44 Å", "Bi": "2 Al at 2.82 Å (75° apart) and 7 Na at 3.13 to 3.61 Å"}, "lowest_mixture_of_other_formulas": [{"formula": "Na7Al2Bi5", "space_group": "P2_1/m", "share_of_atoms": 0.875, "formation_energy_eV_per_atom": -0.393, "structure_is_by_analogy": true}, {"formula": "Na3Bi", "space_group": "P6_3/mmc", "share_of_atoms": 0.083, "formation_energy_eV_per_atom": -0.495, "structure_is_from": "the Materials Project"}, {"formula": "Al", "share_of_atoms": 0.042}], "energy_above_that_mixture_meV_per_atom": 12}, "notes_on_the_results": {"notes": ["DFT reaches this structure both by itself and after a learned potential has taken the relaxation's first steps. No distortion of lower symmetry was looked for, except any that an order of spins or orbitals brings, so the crystal may be unstable against one.", "With a gap as narrow as this crystal's, r²SCAN+rVV10 can put the wrong valley lowest, as it does in Ge.", "The crystal's relaxation moved far from the starting structure.", "No moments survive from a start with parallel spins.", "The band gap is indirect, from Γ to a point near k = (0, 1, 0.18). The least direct gap lies at Γ. Here k is in the reciprocal axes of the conventional cell."], "on_the_method": {"known_error": "On compounds with a large volume per atom in our tests, it missed measured formation enthalpies by 0.06 eV per atom and volumes by 1.7% on average. Its competing phases and elements may have used any of our builds. Put on one zero, their energies agreed within 0.13 meV per atom in nine of ten, but about one magnetic run in fifty ended in another state."}}, "run_times": {"relaxation_and_ground_state": ["Our DFT code, r²SCAN+rVV10 single point, 4 runs (12 atoms): from 14 s (32 k-points) to 25 s (32 k-points, spin-polarised) on 4 vCPUs (Intel Xeon), summing to 82 s.", "Our DFT code, r²SCAN+rVV10 relaxation, 2 runs (12 atoms): 12 s (72 k-points, 5 steps) and 15 s (32 k-points, 7 steps) on 16 vCPUs (Intel Xeon).", "Our DFT code, r²SCAN+rVV10 relaxation (12 atoms, 32 k-points, 2 steps): 14 s on 4 vCPUs (Intel Xeon).", "Our DFT code, r²SCAN+rVV10 single point with band energies (12 atoms, 64 k-points, bands at 81 k-points): 12 s on 16 vCPUs (Intel Xeon).", "Our DFT code, r²SCAN+rVV10 single point with band energies, 2 runs (12 atoms, 64 k-points): 17 s (bands at 22 k-points) and 20 s (bands at 10 k-points) on 4 vCPUs (Intel Xeon).", "Our DFT code, r²SCAN+rVV10+SOC single point with band energies, 2 runs (12 atoms, 32 k-points): 7 s (bands at 11 k-points) and 29 s (with a search for the band edges over many further k-points) on 16 vCPUs.", "Together these used 29 vCPU-minutes."]}}